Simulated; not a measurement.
{"formula": "K3Li2F6", "space_group": "Fmmm", "property": "plasma frequency and Fermi velocity", "method": {"name": "r²SCAN", "program": "The DFT code and BoltzTraP2 26.3.1", "known_error": "In our tests on 28 metals, its plasma frequencies missed the measured ones by 13% in the median and were mostly too high, most of all in the magnets Fe and FeSn, at 1.7 and 2.6 times the measured."}, "notes": ["BoltzTraP2 interpolated the bands from 632 irreducible k-points. The sums over the Fermi surface are at 300 K, without spin–orbit coupling. The plasma frequency is Drude's, unscreened. All electrons are taken to have one mean free path λ, which isn't calculated. Correlations that make electrons heavier are left out.", "These are the figures of the magnetic order that is given, and can change much with that order.", "The remaining notes are on the crystal's structure and ground state.", "r²SCAN can give a metal moments that are too large, or that the real one lacks, and can choose the wrong order."], "caution": "Some of these results are doubtful; see the notes after them.", "values": {"plasma_frequency_eV": 1.6, "rms_fermi_velocity_1e5_m_per_s": 2.16, "resistivity_times_mean_free_path_1e-16_ohm_m2": 50.3, "lowest_plasma_frequency_eV": 0.06, "highest_plasma_frequency_eV": 2.76, "resistivity_times_mean_free_path_along_best_axis_1e-16_ohm_m2": 17.0, "resistivity_times_mean_free_path_along_worst_axis_1e-16_ohm_m2": null, "spin_polarisation_of_current_percent": -100}, "structure": {"cell": {"a": 5.208, "b": 5.624, "c": 21.515}, "sites": [["K", "4a", 0, 0, 0], ["K", "8i", 0, 0, 0.1842], ["Li", "8i", 0, 0, 0.392], ["F", "8i", 0, 0, 0.3067], ["F", "16j", 0.25, 0.25, 0.0858]], "relaxed_in": "r²SCAN", "starting_structure": "a calculated one from the Alexandria database"}, "ground_state": {"method": "r²SCAN", "program": "dft", "energy_above_hull_meV_per_atom": 34, "magnetic_order": "ferromagnetic", "kind_of_order_is_decided_in_this_method": false}, "notes_on_the_results": {"notes": ["The plasma frequency is 2.76 eV along a, 0.29 along b and 0.06 along c, with a root mean square of 1.60.", "The resistivity times λ is 17.0 × 10⁻¹⁶ Ω m² along a, 1300 along b and 14000 along c, with a harmonic mean of 50.3. A product of over 999 isn't given as a value, since it is only rough, and the k-mesh's noise can make it far too low.", "The mean plasma frequency is 0.02 eV for the majority spin and 1.60 eV for the minority spin, which add in squares. In these sums the two spins have 0.00 and 0.30 states per eV and atom. With one relaxation time, the current's spin polarisation is 100%, in favour of the minority spin.", "A plasma frequency under 0.2 eV may be mostly the k-mesh's noise.", "Its free electrons move almost only along one direction. Such a metal often opens a gap by a Peierls distortion, which needs a larger cell or less symmetry than the relaxation allows.", "The remaining notes are on the crystal's structure and ground state.", "The crystal's relaxation began in space group I4/mmm with 11 atoms in the primitive cell, and didn't keep that symmetry.", "The magnetic order is undecided, since the lowest states are too close to rank with confidence.", "The ground state's Fermi level lies about 0.4 eV below a gap of about 6.9 eV, with 1 hole between them for every 11 atoms. The crystal's carriers and moments are those of holes in its anions' p bands. A functional without exact exchange spreads such holes too far, and so can a hybrid on the same symmetric structure. A real crystal would probably trap them, on single anions or in bonds between two, and not be a magnetic metal."]}, "run_times": {"this_property": ["r²SCAN single point with band energies, 5 runs (11 atoms, 585 k-points, spin-polarised): from 15 s (bands at 110 k-points) to 51 s (bands at 632 k-points) on 16 vCPUs, summing to 2.4 min.", "BoltzTraP2, band interpolation and Boltzmann transport, 3 runs (11 atoms, 13 bands): from 4 s (110 irreducible k-points) to 7 s (632 irreducible k-points) on 4 vCPUs (AMD EPYC), summing to 15 s.", "Together these used 40 vCPU-minutes."]}}